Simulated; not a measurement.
{"formula": "Zr2Ni3RhSi4", "space_group": "P-4m2", "property": "electric field gradients and quadrupole couplings", "method": {"name": "r²SCAN", "program": "our DFT code", "known_error": "In our tests on 74 crystals, none a known magnet or with a U, 83 quadrupole couplings lay typically 10% from the measured ones, but small ones can be far off, and in four salts with nearly degenerate d orbitals Fe's Mössbauer splittings were mostly 1.6 to 3 times too large."}, "notes": ["The gradients are for atoms at rest. Vzz is the tensor's principal value of largest size. A coupling is the size of eQVzz/h, for the isotope's tabulated quadrupole moment Q (Stone, IAEA, INDC(NDS)-0833, 2021). A site's number counts its element's sites in the structure's order.", "The gradients are those of the magnetic state, whose order, uneven filling of the orbitals or slight distortion can give a site a gradient or an asymmetry that the structure's symmetry forbids. Where it makes a site's atoms differ, the largest is given. An NQR line leaves out the hyperfine field of that order, which would split it."], "caution": "Some of these results are doubtful; see the notes after them.", "values": {"sites": {"Zr": {"Vzz_1e21_V_per_m2": 2.65, "asymmetry": 0.27, "isotope": "91Zr", "quadrupole_coupling_size_MHz": 11.3, "highest_NQR_line_MHz": 3.33}, "Ni1": {"Vzz_1e21_V_per_m2": -0.22, "asymmetry": 0.0, "Vzz_axis": "along c", "isotope": "61Ni", "quadrupole_coupling_size_MHz": 0.875, "highest_NQR_line_MHz": 0.437}, "Ni2": {"Vzz_1e21_V_per_m2": 2.4, "asymmetry": 0.36, "Vzz_axis": "along c (towards a neighbouring Si)", "isotope": "61Ni", "quadrupole_coupling_size_MHz": 9.4, "highest_NQR_line_MHz": 4.8}, "Rh": {"Vzz_1e21_V_per_m2": -4.1, "asymmetry": 0.0}, "Si1": {"Vzz_1e21_V_per_m2": -2.62, "asymmetry": 0.0}, "Si2": {"Vzz_1e21_V_per_m2": -2.4, "asymmetry": 0.0}, "Si3": {"Vzz_1e21_V_per_m2": 1.41, "asymmetry": 0.38}}}, "structure": {"cell": {"a": 3.849, "c": 9.388}, "sites": [["Zr", "2g", 0, 0.5, 0.2601], ["Ni", "1a", 0, 0, 0], ["Ni", "2g", 0, 0.5, 0.6225], ["Rh", "1b", 0.5, 0.5, 0], ["Si", "1c", 0.5, 0.5, 0.5], ["Si", "1d", 0, 0, 0.5], ["Si", "2g", 0, 0.5, 0.8581]], "relaxed_in": "r²SCAN", "starting_structure": "a calculated one from the Alexandria database"}, "ground_state": {"method": "r²SCAN", "program": "our DFT code", "energy_above_hull_meV_per_atom": 10, "magnetic_order": "antiferromagnetic"}, "notes_on_the_results": {"notes": ["By Löwdin's projections, Ni1's d orbitals hold 8.83 electrons, and dxy + dx²−y² − (dxz + dyz)/2 − dz² is −0.03, with z along the axis of Vzz; Ni2's d orbitals hold 8.90 electrons, and dxy + dx²−y² − (dxz + dyz)/2 − dz² is +0.02, with z along the axis of Vzz. These counts move charge from anions to cations, so they compare only between sites with like neighbours, and to about 0.03 electron. A positive imbalance makes Vzz more positive, but uneven p orbitals, which aren't counted, often outweigh it.", "The gradient at Ni1 and Ni2 is less sure than the known error says. In our repeats of gradients over 0.3 × 10²¹ V/m² that passed our other checks, our DFT code's and VASP's sizes differed by over a quarter at 17 of 48 sites of Ni and 12 of 44 of Ir, against 4% of all others.", "At Zr, Rh, Si1, Si2 and Si3, a coarser mesh of k-points may change the gradient by up to a quarter, or by 0.04 × 10²¹ V/m² where it is small.", "The remaining notes are on the crystal's structure and ground state.", "Only some starts reach its moments, and DFT often gives such a metal moments that the real one lacks, so this one's may not be real."]}, "run_times": {"this_property": ["Our DFT code, r²SCAN single point with electric field gradients, 2 runs (20 atoms, spin-polarised): 51 s (392 k-points) and 85 s (800 k-points) on 16 vCPUs (AMD EPYC).", "Our DFT code, r²SCAN single point (20 atoms, 400 k-points, spin-polarised): 63 s on 16 vCPUs (AMD EPYC).", "Together these used 53 vCPU-minutes."]}}